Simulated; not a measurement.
{"compound": "Tl(diglyme)(hfac)", "formula": "C11H15F6O5Tl", "g_per_mol": 545.6, "ligands_with_charges_guessed_from_their_bond_lengths": {"diglyme": "COCCOCCOC, bound by 3 O", "hfac": "FC(F)(F)C(=O)C=C([O-])C(F)(F)F, bound by 2 O"}, "crystal": "The start is a measured structure (Malandrino et al., 2003, doi:10.1039/b207470b; COD 7012108). As it's used here, it's in Pnma and is made of molecules, with 4 C11H15F6O5Tl in a primitive cell.", "method": "Plane-wave PAW DFT in VASP 6.6.1, at 520 eV, without spin–orbit coupling. rev-vdW-DF2 relaxed the crystal, with its cell and in its starting symmetry unless a mode at Γ proved clearly unstable, and the free molecule. r²SCAN-D4, r²SCAN+rVV10 and, in all but the dearest crystals, PBE0-D4 are single points on those structures. The compound is taken to stay this crystal and to evaporate whole: melting, other crystal forms, the loss of a ligand and decomposition weren't calculated, so a value doesn't show that it can be sublimed. Each molecule is in a cube that keeps it over 9 Å from its images, with a dipole correction. The crystal's k-mesh is 2×2×1 for its energies, in a primitive cell of 8.3×10.5×18.1 Å, and repeats over at least 10.5 Å for its relaxation. PBE0's exact exchange is cut off at 7 Å in both phases. No larger or smaller molecule was tried in the vapour. Every method shares rev-vdW-DF2's harmonic vibrations. The crystal has no thermal expansion or disorder, which overstates the entropy of sublimation and the pressure. The gas is ideal, with one conformer and any mirror image. Above its melting point the real pressure is the liquid's, which is lower. The vibrations come from finite differences, of 0.007 Å in the gas and 0.015 Å in the crystal, in a cell of 304 atoms at one k-point, with Phonopy and no dipole–dipole correction. Imaginary modes count as real, and none as under 8 cm⁻¹. By our own approximation, each group that can turn has a weak further spring, so that its entropy tends to a free rotor's and doesn't grow without limit.", "known_errors": ["In a check against measurements, rev-vdW-DF2 met our marks for enthalpies and temperatures, but missed our mark for changes between like compounds. They're mostly halides, carbonyls, cyclopentadienyls and β-diketonates, with no amide or alkoxide. Some vibrations, single points and gases' shapes were redone after its first scores.", "On 69 measured crystals the enthalpy's mean error was 13% in rev-vdW-DF2, 13% in r²SCAN-D4, 19% in r²SCAN+rVV10 and 11% in PBE0-D4, with biases of +8%, +3%, +17% and +3%. Part of that is the measurements', as two of one compound differ by 13% on average, in the 39 that have several. In rev-vdW-DF2 the change between 92 like pairs was off by 14 kJ/mol (81% of its mean size), with the right sign in 40 of the 53 changes of 10 kJ/mol or more.", "On 29, the kelvins at which a measured pressure is reached were off by 8%, 12%, 8% and 12%, in that order of methods, and the pressures by a mean 1.0, 1.6, 1.0 and 1.7 powers of ten. For the 16 metal-organics, hypothetical packings included, log10 of the calculated pressure over the measured one averaged +1.2, +1.9, +0.1 and +2.4, and 9 M(acac)3's entropies of sublimation were 12 to 20% too high, which r²SCAN+rVV10's high enthalpies offset.", "Hypothetical packings were off by 24% in 25 enthalpies and 15% in 6 temperatures, in rev-vdW-DF2. The worst temperature, ZrBr4's, was off by -44%.", "A second DFT program, our DFT code, repeated 44 early crystals' static energies on the same structures. It differed by a mean 1.5% in r²SCAN+rVV10, but was always lower in rev-vdW-DF2: by 4 to 7% for compounds with carbon, and by up to 18% for halides.", "In small crystals, 680 eV (six tested) or finer grids (five) moved the static energies by 0.6% at most. Another 3 Å on the least vacuum and the mesh's least repeat (eleven) moved them by up to 0.3%, or 2% in SbI3. A larger cell for the vibrations moved six crystals' entropies by up to 1.6%, and their lowest optical modes by up to 7%, but in 39 whose first cell had forces of over 0.04 eV/Å it moved the entropy by up to 6%, and in 17 of those a low mode by 10 to 58%. ", "For a random 30 early molecules of over 35 atoms, a longer search of the gas's shapes, from another seed, gained at most 0.6 kJ/mol (0.3% of the static energy). "], "spin": {"net_unpaired_electrons": "0", "about": "No other spin of the crystal's own molecule was calculated."}, "sublimation": [{"change": "Tl(diglyme)(hfac), crystal → Tl(diglyme)(hfac), gas", "static_energy_kJ_per_mol": {"rev-vdW-DF2": 124.6, "r²SCAN-D4": 121.1, "r²SCAN+rVV10": 140.3, "PBE0-D4": 120.2, "range": "20.1 kJ/mol, 16% of their mean size"}, "enthalpy_at_298_K_kJ_per_mol": {"rev-vdW-DF2": 120.0, "r²SCAN-D4": 116.5, "r²SCAN+rVV10": 135.7, "PBE0-D4": 115.6, "range": "20.1 kJ/mol, 16% of their mean size"}, "entropy_at_298_K_and_1_bar_J_per_mol_K": 240, "zero_point_change_kJ_per_mol": -2.2}], "vapour_pressure_over_the_crystal": {"°C": [25, 75, 125, 175], "log10_Pa": {"r²SCAN-D4": [-2.9, 0.1, 2.2, 3.9], "r²SCAN+rVV10": [-6.2, -2.8, -0.3, 1.6], "PBE0-D4": [-2.7, 0.2, 2.3, 4.0]}, "K_at_which_it_is_133_Pa_(1_Torr)": {"rev-vdW-DF2": 408, "r²SCAN-D4": 396, "r²SCAN+rVV10": 462, "PBE0-D4": 393, "range": "69 K, 17% of their mean size"}}, "parts_of_the_first_static_energy_kJ_per_mol": {"parting_the_rigid_molecules_in_rev-vdW-DF2": 147.3, "their_relaxing_in_the_gas_in_rev-vdW-DF2": -22.7, "the_D4_term_of_r²SCAN-D4": 68.8, "the_D4_term_of_PBE0-D4": 123.0}, "in_rev-vdW-DF2": {"mean_bonds_Å": {"measured": {"Tl–O": 2.84}, "relaxed_crystal": {"Tl–O": 2.848}, "gas": {"Tl–O": 2.756}}, "crystal": {"density_g_per_cm3": 2.298, "short_contacts_between_molecules_Å": {"F···F": 2.73, "F···H": 2.52, "H···H": 2.33, "Tl···C": 3.46}, "lowest_optical_modes_at_Γ_cm-1": "13 16 20 20 23 28 29 30 31 33 34 35", "space_group": "Pnma", "hall_symbol": "-P 2ac 2n", "cell_Å_and_degrees": [8.283, 18.072, 10.535, 90.0, 90.0, 90.0], "fractional_sites": "Tl 0.6120 0.7500 0.7824; F 0.3419 0.9504 0.4850; F 0.5000 0.8992 0.3432; F 0.2379 0.8817 0.3336; O 0.4412 0.8318 0.6111; O 0.5136 0.6089 0.9052; O 0.3560 0.7500 0.9612; C 0.3561 0.7500 0.4434; C 0.3886 0.8187 0.5016; C 0.5270 0.5450 0.8249; C 0.3643 0.8879 0.4163; C 0.3530 0.6172 0.9533; C 0.3458 0.6843 0.0377; H 0.3083 0.7500 0.3469; H 0.4841 0.4951 0.8751; H 0.6555 0.5387 0.8014; H 0.4570 0.5527 0.7367; H 0.3187 0.5677 0.0091; H 0.2654 0.6224 0.8741; H 0.2306 0.6844 0.0908; H 0.4467 0.6831 0.1068"}, "gas": {"Tl(diglyme)(hfac)": {"search": "The learned potential OrbMol-v2 relaxed 40 shaken starts, with any groups turned, and no other isomer tried. DFT relaxed the shape that it has in the crystal's start, and the potential's lowest. They ended within 0.3 kJ/mol.", "ligand_atoms_at_bonding_distance": "Tl has 5 O", "dipole_D": 6.21, "symmetry_within_0.3_Å": {"symmetry_number": 1}, "lowest_modes_cm-1": "10 16 21 28 46 48 68 68 74 77 79 86", "structure_Å": "Tl -1.340 -0.509 0.719; F 2.868 1.944 2.710; F 4.157 1.922 0.935; F 2.358 3.180 0.966; F 2.073 -1.886 -2.996; F 2.575 -3.311 -1.401; F 3.956 -1.675 -1.885; O 0.791 0.854 1.238; O 0.657 -1.475 -0.602; O -2.197 -1.442 -1.901; O -1.993 2.281 1.221; O -1.460 1.288 -1.419; C 2.554 -0.062 -0.130; C 1.967 0.824 0.790; C 1.858 -1.120 -0.739; C -1.896 -2.830 -2.086; C -1.575 2.682 2.531; C 2.859 1.963 1.348; C 2.637 -1.996 -1.752; C -1.549 -0.622 -2.875; C -1.370 3.063 0.200; C -1.980 0.806 -2.665; C -1.904 2.622 -1.138; H 3.600 0.081 -0.387; H -2.251 -3.172 -3.075; H -2.433 -3.379 -1.301; H -0.813 -3.012 -1.992; H -1.858 3.734 2.719; H -2.099 2.034 3.245; H -0.485 2.561 2.648; H -1.850 -0.937 -3.895; H -0.451 -0.721 -2.787; H -1.615 4.135 0.344; H -0.272 2.943 0.246; H -1.596 1.433 -3.494; H -3.086 0.871 -2.658; H -1.535 3.309 -1.924; H -3.011 2.653 -1.135"}}}, "doubts": ["Some of these results are doubtful; see the notes after them."], "notes_on_the_results": {"doubts": ["Free Tl(diglyme)(hfac) has 1 mode under 15 cm⁻¹ in size. Unless it's only a group's turning, such a mode swings too far in the harmonic model, and each may overstate the pressure two to four times."]}, "run_times": ["r²SCAN single point on a molecule, to choose its spin, in VASP (38 atoms): 67 s on 16 vCPUs (AMD EPYC).", "rev-vdW-DF2 relaxation of a crystal and its cell in VASP (152 atoms): 1,147 s on 16 vCPUs (AMD EPYC).", "rev-vdW-DF2 force constants of a crystal by finite differences in VASP, 12 runs (304 atoms): 1,905 to 4,283 s each on 32 vCPUs (AMD EPYC, Intel Xeon).", "phonons and free energies from the force constants, in Phonopy (152 atoms): 3 s on 4 vCPUs (AMD EPYC).", "single points on a crystal, up to r²SCAN+rVV10, in VASP (152 atoms): 725 s on 16 vCPUs (Intel Xeon).", "single points on a crystal, up to PBE0, in VASP (152 atoms): 4,328 s on 16 vCPUs (AMD EPYC).", "rev-vdW-DF2 single point on a molecule in its crystal's shape, in VASP (38 atoms): 137 s on 16 vCPUs (AMD EPYC).", "a search of a molecule's shapes, with the learned potential OrbMol-v2 (38 atoms): 236 s on 8 vCPUs (AMD EPYC).", "rev-vdW-DF2 relaxation of a molecule in VASP, 2 runs (38 atoms): 1,190 to 2,173 s each on 16 vCPUs (AMD EPYC, Intel Xeon).", "rev-vdW-DF2 force constants of a molecule by finite differences in VASP, 5 runs (38 atoms): 2,376 to 2,668 s each on 16 vCPUs (AMD EPYC).", "single points on a molecule, up to r²SCAN+rVV10, in VASP (38 atoms): 386 s on 16 vCPUs (Intel Xeon).", "single points on a molecule, up to PBE0, in VASP (38 atoms): 1,006 s on 16 vCPUs (Intel Xeon)."]}